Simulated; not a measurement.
{"formula": "VO2", "space_group": "P4_2/mnm", "property": "dielectric response", "method": {"name": "PBEsol+U (U = 2.4 eV on V) perturbation theory, at 0 K, in its magnetic order", "program": "dft", "known_error": "In our tests of PBEsol on magnetic insulators, nearly all with a U, the electronic permittivity was typically 17% above the measured one (17 crystals, whose mean errors ran from 5 to 40%), and the static one typically 15% off, mostly too high, and at worst by about 43% (19, many measured at room temperature)."}, "notes": ["The indices and the reflectance, at normal incidence, hold well below the gap and above the vibrations, and the polarisability is by Clausius and Mossotti's relation. A single permittivity is a mean over directions, and the single index and the reflectance follow from the mean electronic permittivity. The principal indices are listed lowest first, and the birefringence is their spread.", "Tensors have x along a and y in the plane of a and b, and a Born tensor is that of the atom at its site's listed position, with a row for each direction of the field.", "The listed frequencies are harmonic, at Γ and transverse, with each degenerate set given once, and a negative one is imaginary. Stability away from Γ wasn't calculated.", "The remaining notes are on the crystal's structure and ground state.", "A measured crystal that otherwise matches it is reported with a distortion to a lower symmetry, which the calculated one lacks.", "r²SCAN+U can choose the wrong magnetic order, or give one to a crystal that really has none.", "A U can give moments to a compound with one d electron that really has none, as it does the metal SrVO₃, and VO₂, whose ions really pair."], "caution": "Some of these results are doubtful; see the notes after them.", "structure": {"cell": {"a": 4.44, "c": 2.991}, "sites": [["V", "2a", 0, 0, 0], ["O", "4f", 0.2982, 0.2982, 0]], "relaxed_in": "r²SCAN+U (U = 1 eV on V)", "starting_structure": "a calculated one from the Materials Project"}, "values": {"static_permittivity": null, "electronic_permittivity": 11.3, "ionic_permittivity": null, "refractive_index": 3.36, "principal_refractive_indices": [3.197, 3.44, 3.44], "birefringence": 0.243, "reflectance_below_the_gap": 0.293, "electronic_polarisability_Å3_per_formula_unit": 5.43, "static_permittivity_tensor": null, "electronic_permittivity_tensor": [[11.8, 0, 0], [0, 11.8, 0], [0, 0, 10.2]], "born_charges_e": [{"site": "V", "mean": 7.35, "tensor": [[7.75, 1.53, 0], [1.53, 7.75, 0], [0, 0, 6.57]]}, {"site": "O", "mean": -3.68, "tensor": [[-3.87, -2.25, 0], [-2.25, -3.87, 0], [0, 0, -3.28]]}], "infrared_active_frequencies_cm-1": [-150, 144, 405, 475], "permittivity_that_each_adds": null, "other_optical_frequencies_cm-1": [134, 155, 423, 465, 467, 520, 799], "highest_polar_longitudinal_frequency_cm-1": 769}, "measured": ["Measured: electronic permittivity 9 (rutile, along c, 353 K, metallic phase, free-carrier contribution excluded, infrared lattice modes).", "Measured on VO2 (low-temperature phase, P21/c): highest zone-centre phonon 710 cm⁻¹ (infrared-active, E perpendicular to a_m, infrared spectroscopy).", "Measured on VO2 (tetragonal rutile-like, P42/mnm): refractive index 2 (film, at 633 nm, metallic phase, above 340 K transition).", "Measured on VO2 (rutile, P42/mnm): refractive index 1.627 (film, at 1500 nm, 338 K, metallic phase, CVD at 525 °C, 0.2 L/min O2, transmittance and reflectance fit).", "Measured on VO2 (rutile, P42/mnm): refractive index 1.332 (film, at 1500 nm, 338 K, metallic phase, CVD at 550 °C, 0.6 L/min O2, transmittance and reflectance fit)."], "ground_state": {"method": "r²SCAN+U", "program": "dft", "energy_above_hull_meV_per_atom": 0, "magnetic_order": "ferromagnetic"}, "notes_on_the_results": {"notes": ["Perturbation theory here doesn't take r²SCAN+U with spin, so the crystal was relaxed again in PBEsol+U, with a U of 2.4 eV on V. These results are for that crystal, and the structure that is given is the one from which it began. The new cell is 0.4% smaller, and its gap on the k-mesh is 0.52 eV.", "The static permittivity is too unsure to count as a result. A vibration at Γ is imaginary, at 150i cm⁻¹, so in PBEsol+U the crystal would distort, unless zero-point motion or heat holds it. The ions' response holds only at a minimum. Moving the atoms along the vibration at 150i cm⁻¹ would lower the space group to Amm2 or Pmn2_1, or further, depending on how its components are combined. From the electrons and the real vibrations alone, the static permittivity would be 19.7 in the plane of a and b and 187 along c, with a mean of 75.5.", "The lowest optical vibration's kinetic energy is 61% O and 39% V, and the highest one's 100% O.", "With so narrow a gap the electronic permittivity can be far off.", "The structure's symmetry forbids piezoelectricity.", "A separate calculation in HSE06, on the structure that is given, gave a mean electronic permittivity of 7.78. HSE06 was usually the nearer to measurement in our tests on magnets, so this record's electronic permittivity and indices may be too high by more than its known error says. But with so narrow a gap HSE06's can be far off too."]}, "run_times": {"this_property": ["PBEsol+U single point, 10 runs (6 atoms, spin-polarised): from 1 s (90 k-points, light settings) to 24 s (144 k-points) on 4 vCPUs (AMD EPYC), summing to 70 s.", "PBEsol+U search for the lowest filling of the orbitals, 2 runs (6 atoms, 54 k-points, spin-polarised, light settings): 1 to 13 s each on 4 vCPUs (AMD EPYC).", "PBEsol+U relaxation (6 atoms, 300 k-points, spin-polarised, 6 steps): 13 s on 4 vCPUs (AMD EPYC).", "PBEsol+U single point with band energies, 2 runs (6 atoms, 648 k-points, spin-polarised): 7 s (bands at 215 k-points) and 12 s (bands at 26 k-points) on 4 vCPUs (AMD EPYC).", "PBEsol+U DFPT Γ-point phonons, permittivity and Born charges with their ground state (6 atoms, 648 k-points, 2,592-point k-mesh for the field's response in a reduced basis, spin-polarised): 86 s on 16 vCPUs (AMD EPYC).", "Together these used 31 vCPU-minutes."]}}